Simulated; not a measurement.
{"formula": "Co3CrO8", "space_group": "Cc", "property": "effective masses", "method": {"name": "r²SCAN+U without spin–orbit coupling or phonons, as the bare bands' conductivity masses, averaged over each edge's carriers at 300 K", "program": "The DFT code and BoltzTraP2 26.3.1"}, "notes": ["A carrier's mass is the harmonic mean over directions.", "The distance to the next band is the least at one k-point, among the states within 0.1 eV of the edge.", "The moments are held in their order, which a real crystal may have lost at 300 K. Another order, even of nearly the same energy, can halve or double a heavy mass.", "Values are capped at 50 mₑ. A heavier mass is only rough, and the interpolation's noise can make it far too light.", "These masses can depend strongly on the U, and with the same U two codes differed by a quarter in one of our tests. Real carriers in such a crystal may hop as small polarons, which are left out.", "Coordinates of k are in the reciprocal axes of the conventional cell.", "The remaining notes are on the crystal's structure and ground state.", "In our tests on oxides, the gap in r²SCAN with a U missed measured ones by 0.5 eV on average, and was about as often too wide as too narrow.", "r²SCAN+U can choose the wrong magnetic order, or give one to a crystal that really has none.", "With a U, an order of the d orbitals can distort a crystal far more than it really does."], "caution": "Some of these results are doubtful; see the notes after them.", "values": {"electron_mass_mₑ": 3.6, "electron_masses_by_direction_mₑ": {"along a": 1.8, "along b": 3.7, "along c": "over 50"}, "electron_density_of_states_mass_mₑ": 6.2, "effective_density_of_conduction_states_at_300_K_per_cm3": 3.8e+20, "conduction_bottom_at": "zone-boundary point k = (0, 0, 0.5)", "distance_to_the_next_conduction_band_of_its_spin_eV": 0.55, "hole_mass_mₑ": 4.5, "hole_masses_by_direction_mₑ": {"along b": 2.7, "at 4° from a": 4.2, "at 4° from the normal to the ab plane": 17}, "hole_density_of_states_mass_mₑ": 6.0, "effective_density_of_valence_states_at_300_K_per_cm3": 3.7e+20, "valence_top_at": "near k = (0.25, 0.74, −0.03)", "distance_to_the_next_valence_band_of_its_spin_eV": 0.06}, "structure": {"cell": {"a": 5.56, "b": 9.651, "c": 8.616, "beta": 90.52}, "sites": [["Co", "4a", 0, 0.0836, 0], ["Co", "4a", 0.0043, 0.4157, 0.4972], ["Co", "4a", 0.2508, 0.1678, 0.4997], ["Cr", "4a", 0.2507, 0.3322, 0.2197], ["O", "4a", 0.0013, 0.4145, 0.1078], ["O", "4a", 0.0037, 0.0831, 0.6066], ["O", "4a", 0.0286, 0.2579, 0.3731], ["O", "4a", 0.2479, 0.3348, 0.6092], ["O", "4a", 0.2491, 0.1664, 0.1087], ["O", "4a", 0.2528, 0.4806, 0.3727], ["O", "4a", 0.2536, 0.0012, 0.8907], ["O", "4a", 0.4713, 0.2597, 0.3764]], "relaxed_in": "r²SCAN+U (U = 2.3 eV on Co and 1 eV on Cr)", "starting_structure": "a calculated one from the Materials Project"}, "ground_state": {"method": "r²SCAN+U", "program": "dft", "energy_above_hull_meV_per_atom": 200, "magnetic_order": "antiferromagnetic", "kind_of_order_is_decided_in_this_method": false}, "notes_on_the_results": {"notes": ["Electrons, whose edge lies at the zone-boundary point k = (0, 0, 0.5): 1.79 mₑ along a, 3.67 along b and 150 along c, with a harmonic mean of 3.58. Their density-of-states mass, with all bands and valleys, is 6.17 mₑ. At the edge's own wavevector, the next band of its spin lies 0.63 eV higher. Among the states within 0.1 eV of the edge, that vertical distance falls to about 0.55 eV.", "The valence band comes within 0.02 eV of its top at a point near k = (0.25, 0.74, −0.03) too.", "HSE06 puts the conduction bottom at Γ, so the electrons' masses may differ from these.", "The gap of these bands, 0.40 eV, is well under HSE06's, 1.66, but HSE06 can overstate the gaps of such compounds, so either may be the nearer.", "The real crystal may be a metal, without these band edges.", "The remaining notes are on the crystal's structure and ground state.", "The crystal's relaxation began in space group P6_3mc with 24 atoms in the primitive cell, and didn't keep that symmetry.", "The magnetic order is undecided, since the lowest states are too close to rank with confidence.", "The magnetic order is in doubt, since the runs that ranked the orders may have filled the orbitals differently."], "on_the_method": {"known_error": "We have no test on magnets or on bands as narrow as its electrons' and holes', whose masses depend strongly on the functional and the U, and whose real carriers often hop as small polarons."}}, "run_times": {"this_property": ["r²SCAN+U single point with band energies, 6 runs (24 atoms, 180 k-points, spin-polarised): from 54 s (bands at 1 k-point) to 3.0 min (bands at 320 k-points) on 16 vCPUs (AMD EPYC), summing to 12 min.", "BoltzTraP2, band interpolation and Boltzmann transport (24 atoms, 8 bands, 643 irreducible k-points): 11 s on 4 vCPUs (AMD EPYC).", "Together these used 3.2 vCPU-hours."]}}